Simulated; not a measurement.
{"series": "A film of a wurtzite-type crystal (0001), 8 cation planes thick, at the polar bulk's lattice, between Al-ended RhAl(001) electrodes", "what_changes": "the film", "about": "These values are gathered from the members' own records, and the series may have further members that aren't given here. A pair of members is compared in the methods that have both. The methods disagree on it if two put it in opposite orders, each by more than any stated margin, and it's otherwise too close to tell if one is within that margin. Signs are counted likewise. A percentage is null where the mean size is within the margin. Agreement between methods doesn't show that they're right.", "quantities": [{"quantity": "the electron barrier at the top electrode, with the polarisation pointing towards it, with HSE06's band edges, in eV", "methods_and_checks": ["Each is a shorted, periodic stack at 0 K, relaxed in r²SCAN+rVV10 in VASP from one domain, with interfaces that the learned potential PET-MAD proposed. The other methods are single points on that structure. The electrodes are strained onto the film, by amounts and in cells that can differ between members. An alloy is one ordered arrangement. A stack with an electrode of pure Fe, Co or Ni has collinear spin, and any other has no spin, even if it's magnetic. A barrier is the distance from the Fermi level to the film's band edge, extrapolated to its outermost cations along the straight line of the electrostatic potential at its middle's atoms, whose slope is the field. In a polar (001) fluorite that line is fitted with a tail from each face, which falls to 31% a plane, so its field is the one that the middle would have without the faces' distortions. The values with HSE06's edges are r²SCAN+rVV10's, moved by HSE06's shift of the edge in the film's bulk, so for one bulk their changes are r²SCAN+rVV10's own. These ideal interfaces miss our marks against measured ones, which are rough, oxidised and full of defects. Our 52 barriers with HSE06's edges are a mean of 0.6 eV (28%) off, counting three that we couldn't calculate as wholly wrong, and their changes between electrodes 0.47 eV (94%), with 71% of signs right. In GaN the Fermi level always came out too near the valence band, by up to 1.2 eV. In our own tests, HSE06 in the whole stack differed from its edges alone by a mean of 0.15 eV, and by up to 0.7 (25%). An electrode twice as thick moved two stacks' barriers by up to 0.07 eV (3%), and Quantum ESPRESSO matched VASP's PBEsol barriers to a mean of 0.01 eV (under 1%). Faces of nearly the same energy can have very different barriers, and the search can miss a lower one. Between HfO₂, Hf₀.₅Zr₀.₅O₂ and ZrO₂ on one electrode, beyond the usual shift between those films, 30% of the barriers differed by over 0.25 eV (14% of their mean), and the worst by 2.5 eV, which can reverse the change on switching. So such a difference may come from the face that was found, and not from the film or electrode."], "members": [{"member": "Al₀.₆₇Sc₀.₃₃N", "note": "Its cell has 83 Å², with an electrode strained by up to 5%. It has doubts on a band edge that may pin a lower method.", "HSE06's edges on r²SCAN+rVV10's line-up": 1.88}, {"member": "Ga₀.₆₇Sc₀.₃₃N", "note": "Its cell has 85 Å², with an electrode strained by up to 4%. It has doubts on spin.", "HSE06's edges on r²SCAN+rVV10's line-up": 2.24}, {"member": "Zn₀.₆₇Mg₀.₃₃O", "note": "Its cell has 82 Å², with an electrode strained by up to 6%. The film is reconstructed at the face that the polarisation points towards, which can move a barrier by several tenths of an eV. It has doubts on carriers that may spill into the film in r²SCAN+rVV10. ", "HSE06's edges on r²SCAN+rVV10's line-up": 0.23}]}, {"quantity": "the electron barrier at the top electrode, with the polarisation pointing towards it, in eV", "methods_and_checks": ["Each is a shorted, periodic stack at 0 K, relaxed in r²SCAN+rVV10 in VASP from one domain, with interfaces that the learned potential PET-MAD proposed. The other methods are single points on that structure. The electrodes are strained onto the film, by amounts and in cells that can differ between members. An alloy is one ordered arrangement. A stack with an electrode of pure Fe, Co or Ni has collinear spin, and any other has no spin, even if it's magnetic. A barrier is the distance from the Fermi level to the film's band edge, extrapolated to its outermost cations along the straight line of the electrostatic potential at its middle's atoms, whose slope is the field. In a polar (001) fluorite that line is fitted with a tail from each face, which falls to 31% a plane, so its field is the one that the middle would have without the faces' distortions. These ideal interfaces miss our marks against measured ones, which are rough, oxidised and full of defects. Our 52 barriers with HSE06's edges are a mean of 0.6 eV (28%) off, counting three that we couldn't calculate as wholly wrong, and their changes between electrodes 0.47 eV (94%), with 71% of signs right. In GaN the Fermi level always came out too near the valence band, by up to 1.2 eV. In our own tests, HSE06 in the whole stack differed from its edges alone by a mean of 0.15 eV, and by up to 0.7 (25%). An electrode twice as thick moved two stacks' barriers by up to 0.07 eV (3%), and Quantum ESPRESSO matched VASP's PBEsol barriers to a mean of 0.01 eV (under 1%). Faces of nearly the same energy can have very different barriers, and the search can miss a lower one. Between HfO₂, Hf₀.₅Zr₀.₅O₂ and ZrO₂ on one electrode, beyond the usual shift between those films, 30% of the barriers differed by over 0.25 eV (14% of their mean), and the worst by 2.5 eV, which can reverse the change on switching. So such a difference may come from the face that was found, and not from the film or electrode."], "members": [{"member": "Al₀.₆₇Sc₀.₃₃N", "note": "Its cell has 83 Å², with an electrode strained by up to 5%. It has doubts on a band edge that may pin a lower method.", "r²SCAN+rVV10": 1.54, "PBEsol": 1.24, "LDA": 1.18, "RPBE": 1.37, "TASK": 1.95}, {"member": "Ga₀.₆₇Sc₀.₃₃N", "note": "Its cell has 85 Å², with an electrode strained by up to 4%. It has doubts on spin.", "r²SCAN+rVV10": 1.91, "PBEsol": 1.59, "LDA": 1.62, "RPBE": 1.71}, {"member": "Zn₀.₆₇Mg₀.₃₃O", "note": "Its cell has 82 Å², with an electrode strained by up to 6%. The film is reconstructed at the face that the polarisation points towards, which can move a barrier by several tenths of an eV. It has doubts on carriers that may spill into the film in r²SCAN+rVV10. ", "r²SCAN+rVV10": -0.16, "PBEsol": -0.38, "LDA": -0.38, "RPBE": -0.25}], "agreement": {"margin": 0.05, "all methods": {"on_each_member's_sign": {"agree": 3, "disagree": 0}, "on_each_pair's_order": {"agree": 3, "disagree": 0}}, "PBEsol against r²SCAN+rVV10": {"on_each_member's_sign": {"agree": 3, "disagree": 0}, "on_each_pair's_order": {"agree": 3, "disagree": 0}, "mean_difference": -0.28, "mean_absolute_difference_as_percent_of_the_mean_size": 23.3, "mean_absolute_difference_in_changes_between_members_as_percent_of_their_mean_size": 4.8}, "LDA against r²SCAN+rVV10": {"on_each_member's_sign": {"agree": 3, "disagree": 0}, "on_each_pair's_order": {"agree": 3, "disagree": 0}, "mean_difference": -0.29, "mean_absolute_difference_as_percent_of_the_mean_size": 24.1, "mean_absolute_difference_in_changes_between_members_as_percent_of_their_mean_size": 6.8}, "RPBE against r²SCAN+rVV10": {"on_each_member's_sign": {"agree": 3, "disagree": 0}, "on_each_pair's_order": {"agree": 3, "disagree": 0}, "mean_difference": -0.153, "mean_absolute_difference_as_percent_of_the_mean_size": 12.7, "mean_absolute_difference_in_changes_between_members_as_percent_of_their_mean_size": 5.3}}}, {"quantity": "the electron barrier at the top electrode, with the polarisation pointing away from it, with HSE06's band edges, in eV", "methods_and_checks": ["Each is a shorted, periodic stack at 0 K, relaxed in r²SCAN+rVV10 in VASP from one domain, with interfaces that the learned potential PET-MAD proposed. The other methods are single points on that structure. The electrodes are strained onto the film, by amounts and in cells that can differ between members. An alloy is one ordered arrangement. A stack with an electrode of pure Fe, Co or Ni has collinear spin, and any other has no spin, even if it's magnetic. A barrier is the distance from the Fermi level to the film's band edge, extrapolated to its outermost cations along the straight line of the electrostatic potential at its middle's atoms, whose slope is the field. In a polar (001) fluorite that line is fitted with a tail from each face, which falls to 31% a plane, so its field is the one that the middle would have without the faces' distortions. The values with HSE06's edges are r²SCAN+rVV10's, moved by HSE06's shift of the edge in the film's bulk, so for one bulk their changes are r²SCAN+rVV10's own. These ideal interfaces miss our marks against measured ones, which are rough, oxidised and full of defects. Our 52 barriers with HSE06's edges are a mean of 0.6 eV (28%) off, counting three that we couldn't calculate as wholly wrong, and their changes between electrodes 0.47 eV (94%), with 71% of signs right. In GaN the Fermi level always came out too near the valence band, by up to 1.2 eV. In our own tests, HSE06 in the whole stack differed from its edges alone by a mean of 0.15 eV, and by up to 0.7 (25%). An electrode twice as thick moved two stacks' barriers by up to 0.07 eV (3%), and Quantum ESPRESSO matched VASP's PBEsol barriers to a mean of 0.01 eV (under 1%). Faces of nearly the same energy can have very different barriers, and the search can miss a lower one. Between HfO₂, Hf₀.₅Zr₀.₅O₂ and ZrO₂ on one electrode, beyond the usual shift between those films, 30% of the barriers differed by over 0.25 eV (14% of their mean), and the worst by 2.5 eV, which can reverse the change on switching. So such a difference may come from the face that was found, and not from the film or electrode."], "members": [{"member": "Al₀.₆₇Sc₀.₃₃N", "note": "Its cell has 83 Å², with an electrode strained by up to 5%. It has doubts on a band edge that may pin a lower method.", "HSE06's edges on r²SCAN+rVV10's line-up": 0.76}, {"member": "Ga₀.₆₇Sc₀.₃₃N", "note": "Its cell has 85 Å², with an electrode strained by up to 4%. It has doubts on spin.", "HSE06's edges on r²SCAN+rVV10's line-up": 0.97}, {"member": "Zn₀.₆₇Mg₀.₃₃O", "note": "Its cell has 82 Å², with an electrode strained by up to 6%. The film is reconstructed at the face that the polarisation points towards, which can move a barrier by several tenths of an eV. It has doubts on carriers that may spill into the film in r²SCAN+rVV10. ", "HSE06's edges on r²SCAN+rVV10's line-up": -0.37}]}, {"quantity": "the electron barrier at the top electrode, with the polarisation pointing away from it, in eV", "methods_and_checks": ["Each is a shorted, periodic stack at 0 K, relaxed in r²SCAN+rVV10 in VASP from one domain, with interfaces that the learned potential PET-MAD proposed. The other methods are single points on that structure. The electrodes are strained onto the film, by amounts and in cells that can differ between members. An alloy is one ordered arrangement. A stack with an electrode of pure Fe, Co or Ni has collinear spin, and any other has no spin, even if it's magnetic. A barrier is the distance from the Fermi level to the film's band edge, extrapolated to its outermost cations along the straight line of the electrostatic potential at its middle's atoms, whose slope is the field. In a polar (001) fluorite that line is fitted with a tail from each face, which falls to 31% a plane, so its field is the one that the middle would have without the faces' distortions. These ideal interfaces miss our marks against measured ones, which are rough, oxidised and full of defects. Our 52 barriers with HSE06's edges are a mean of 0.6 eV (28%) off, counting three that we couldn't calculate as wholly wrong, and their changes between electrodes 0.47 eV (94%), with 71% of signs right. In GaN the Fermi level always came out too near the valence band, by up to 1.2 eV. In our own tests, HSE06 in the whole stack differed from its edges alone by a mean of 0.15 eV, and by up to 0.7 (25%). An electrode twice as thick moved two stacks' barriers by up to 0.07 eV (3%), and Quantum ESPRESSO matched VASP's PBEsol barriers to a mean of 0.01 eV (under 1%). Faces of nearly the same energy can have very different barriers, and the search can miss a lower one. Between HfO₂, Hf₀.₅Zr₀.₅O₂ and ZrO₂ on one electrode, beyond the usual shift between those films, 30% of the barriers differed by over 0.25 eV (14% of their mean), and the worst by 2.5 eV, which can reverse the change on switching. So such a difference may come from the face that was found, and not from the film or electrode."], "members": [{"member": "Al₀.₆₇Sc₀.₃₃N", "note": "Its cell has 83 Å², with an electrode strained by up to 5%. It has doubts on a band edge that may pin a lower method.", "r²SCAN+rVV10": 0.42, "PBEsol": 0.24, "LDA": 0.19, "RPBE": 0.35, "TASK": 0.67}, {"member": "Ga₀.₆₇Sc₀.₃₃N", "note": "Its cell has 85 Å², with an electrode strained by up to 4%. It has doubts on spin.", "r²SCAN+rVV10": 0.64, "PBEsol": 0.47, "LDA": 0.5, "RPBE": 0.57}, {"member": "Zn₀.₆₇Mg₀.₃₃O", "note": "Its cell has 82 Å², with an electrode strained by up to 6%. The film is reconstructed at the face that the polarisation points towards, which can move a barrier by several tenths of an eV. It has doubts on carriers that may spill into the film in r²SCAN+rVV10. ", "r²SCAN+rVV10": -0.77, "PBEsol": -0.9, "LDA": -0.9, "RPBE": -0.78}], "agreement": {"margin": 0.05, "all methods": {"on_each_member's_sign": {"agree": 3, "disagree": 0}, "on_each_pair's_order": {"agree": 3, "disagree": 0}}, "PBEsol against r²SCAN+rVV10": {"on_each_member's_sign": {"agree": 3, "disagree": 0}, "on_each_pair's_order": {"agree": 3, "disagree": 0}, "mean_difference": -0.16, "mean_absolute_difference_as_percent_of_the_mean_size": 26.2, "mean_absolute_difference_in_changes_between_members_as_percent_of_their_mean_size": 3.5}, "LDA against r²SCAN+rVV10": {"on_each_member's_sign": {"agree": 3, "disagree": 0}, "on_each_pair's_order": {"agree": 3, "disagree": 0}, "mean_difference": -0.167, "mean_absolute_difference_as_percent_of_the_mean_size": 27.3, "mean_absolute_difference_in_changes_between_members_as_percent_of_their_mean_size": 7.1}, "RPBE against r²SCAN+rVV10": {"on_each_member's_sign": {"agree": 3, "disagree": 0}, "on_each_pair's_order": {"agree": 3, "disagree": 0}, "mean_difference": -0.05, "mean_absolute_difference_as_percent_of_the_mean_size": 8.2, "mean_absolute_difference_in_changes_between_members_as_percent_of_their_mean_size": 4.3}}}, {"quantity": "the upward polarisation in the film's middle, as a share of the bulk's at the same strain, after relaxing from the upward state", "methods_and_checks": ["Each is a shorted, periodic stack at 0 K, relaxed in r²SCAN+rVV10 in VASP from one domain, with interfaces that the learned potential PET-MAD proposed. The other methods are single points on that structure. The electrodes are strained onto the film, by amounts and in cells that can differ between members. An alloy is one ordered arrangement. A stack with an electrode of pure Fe, Co or Ni has collinear spin, and any other has no spin, even if it's magnetic. The barriers' changes on switching also miss our mark. Eight are a mean of 0.7 eV (130%) from measured ones, which is worse than guessing no change. SrRuO₃'s screening length on BaTiO₃ is 2.1 and 3.4 times two measured ones. An electrode twice as thick moved two stacks' changes by 0.05 eV (14 and 10%). Faces of nearly the same energy can have very different barriers, and the search can miss a lower one. Between HfO₂, Hf₀.₅Zr₀.₅O₂ and ZrO₂ on one electrode, beyond the usual shift between those films, 30% of the barriers differed by over 0.25 eV (14% of their mean), and the worst by 2.5 eV, which can reverse the change on switching. So such a difference may come from the face that was found, and not from the film or electrode."], "members": [{"member": "Al₀.₆₇Sc₀.₃₃N", "note": "Its cell has 83 Å², with an electrode strained by up to 5%. It has doubts on a band edge that may pin a lower method.", "r²SCAN+rVV10": 1.06}, {"member": "Ga₀.₆₇Sc₀.₃₃N", "note": "Its cell has 85 Å², with an electrode strained by up to 4%. It has doubts on spin.", "r²SCAN+rVV10": 1.05}, {"member": "Zn₀.₆₇Mg₀.₃₃O", "note": "Its cell has 82 Å², with an electrode strained by up to 6%. The film is reconstructed at the face that the polarisation points towards, which can move a barrier by several tenths of an eV. It has doubts on carriers that may spill into the film in r²SCAN+rVV10. ", "r²SCAN+rVV10": 1.02}]}, {"quantity": "the top electrode's electron barrier with the polarisation pointing away from it, less that with it pointing towards it, in eV", "methods_and_checks": ["Each is a shorted, periodic stack at 0 K, relaxed in r²SCAN+rVV10 in VASP from one domain, with interfaces that the learned potential PET-MAD proposed. The other methods are single points on that structure. The electrodes are strained onto the film, by amounts and in cells that can differ between members. An alloy is one ordered arrangement. A stack with an electrode of pure Fe, Co or Ni has collinear spin, and any other has no spin, even if it's magnetic. A barrier is the distance from the Fermi level to the film's band edge, extrapolated to its outermost cations along the straight line of the electrostatic potential at its middle's atoms, whose slope is the field. In a polar (001) fluorite that line is fitted with a tail from each face, which falls to 31% a plane, so its field is the one that the middle would have without the faces' distortions. A cubic electrode on a perovskite starts from one registry in both polarities, and otherwise each polarity has its own lowest interfaces. A change in their bonding can outweigh the imperfect screening, and reverse the sign. The barriers' changes on switching also miss our mark. Eight are a mean of 0.7 eV (130%) from measured ones, which is worse than guessing no change. SrRuO₃'s screening length on BaTiO₃ is 2.1 and 3.4 times two measured ones. An electrode twice as thick moved two stacks' changes by 0.05 eV (14 and 10%). Faces of nearly the same energy can have very different barriers, and the search can miss a lower one. Between HfO₂, Hf₀.₅Zr₀.₅O₂ and ZrO₂ on one electrode, beyond the usual shift between those films, 30% of the barriers differed by over 0.25 eV (14% of their mean), and the worst by 2.5 eV, which can reverse the change on switching. So such a difference may come from the face that was found, and not from the film or electrode."], "members": [{"member": "Al₀.₆₇Sc₀.₃₃N", "note": "Its cell has 83 Å², with an electrode strained by up to 5%. It has doubts on a band edge that may pin a lower method.", "r²SCAN+rVV10": -1.12, "PBEsol": -1.01, "LDA": -0.99, "RPBE": -1.03, "TASK": -1.27}, {"member": "Ga₀.₆₇Sc₀.₃₃N", "note": "Its cell has 85 Å², with an electrode strained by up to 4%. It has doubts on spin.", "r²SCAN+rVV10": -1.26, "PBEsol": -1.12, "LDA": -1.13, "RPBE": -1.14}, {"member": "Zn₀.₆₇Mg₀.₃₃O", "note": "Its cell has 82 Å², with an electrode strained by up to 6%. The film is reconstructed at the face that the polarisation points towards, which can move a barrier by several tenths of an eV. It has doubts on carriers that may spill into the film in r²SCAN+rVV10. ", "r²SCAN+rVV10": -0.6, "PBEsol": -0.52, "LDA": -0.52, "RPBE": -0.52}], "agreement": {"margin": 0.05, "all methods": {"on_each_member's_sign": {"agree": 3, "disagree": 0}, "on_each_pair's_order": {"agree": 3, "disagree": 0}}, "PBEsol against r²SCAN+rVV10": {"on_each_member's_sign": {"agree": 3, "disagree": 0}, "on_each_pair's_order": {"agree": 3, "disagree": 0}, "mean_difference": 0.11, "mean_absolute_difference_as_percent_of_the_mean_size": 11.1, "mean_absolute_difference_in_changes_between_members_as_percent_of_their_mean_size": 9.1}, "LDA against r²SCAN+rVV10": {"on_each_member's_sign": {"agree": 3, "disagree": 0}, "on_each_pair's_order": {"agree": 3, "disagree": 0}, "mean_difference": 0.113, "mean_absolute_difference_as_percent_of_the_mean_size": 11.4, "mean_absolute_difference_in_changes_between_members_as_percent_of_their_mean_size": 7.6}, "RPBE against r²SCAN+rVV10": {"on_each_member's_sign": {"agree": 3, "disagree": 0}, "on_each_pair's_order": {"agree": 3, "disagree": 0}, "mean_difference": 0.0967, "mean_absolute_difference_as_percent_of_the_mean_size": 9.7, "mean_absolute_difference_in_changes_between_members_as_percent_of_their_mean_size": 6.1}}}, {"quantity": "the top electrode's effective screening length, in Å", "methods_and_checks": ["Each is a shorted, periodic stack at 0 K, relaxed in r²SCAN+rVV10 in VASP from one domain, with interfaces that the learned potential PET-MAD proposed. The other methods are single points on that structure. The electrodes are strained onto the film, by amounts and in cells that can differ between members. An alloy is one ordered arrangement. A stack with an electrode of pure Fe, Co or Ni has collinear spin, and any other has no spin, even if it's magnetic. A barrier is the distance from the Fermi level to the film's band edge, extrapolated to its outermost cations along the straight line of the electrostatic potential at its middle's atoms, whose slope is the field. In a polar (001) fluorite that line is fitted with a tail from each face, which falls to 31% a plane, so its field is the one that the middle would have without the faces' distortions. The effective screening length is ε₀ times the barrier's change on switching, over the displacement field's. A cubic electrode on a perovskite starts from one registry in both polarities, and otherwise each polarity has its own lowest interfaces. A change in their bonding can outweigh the imperfect screening, and reverse the sign. The barriers' changes on switching also miss our mark. Eight are a mean of 0.7 eV (130%) from measured ones, which is worse than guessing no change. SrRuO₃'s screening length on BaTiO₃ is 2.1 and 3.4 times two measured ones. An electrode twice as thick moved two stacks' changes by 0.05 eV (14 and 10%). Faces of nearly the same energy can have very different barriers, and the search can miss a lower one. Between HfO₂, Hf₀.₅Zr₀.₅O₂ and ZrO₂ on one electrode, beyond the usual shift between those films, 30% of the barriers differed by over 0.25 eV (14% of their mean), and the worst by 2.5 eV, which can reverse the change on switching. So such a difference may come from the face that was found, and not from the film or electrode."], "members": [{"member": "Al₀.₆₇Sc₀.₃₃N", "note": "Its cell has 83 Å², with an electrode strained by up to 5%. It has doubts on a band edge that may pin a lower method.", "r²SCAN+rVV10": -0.043}, {"member": "Ga₀.₆₇Sc₀.₃₃N", "note": "Its cell has 85 Å², with an electrode strained by up to 4%. It has doubts on spin.", "r²SCAN+rVV10": -0.045}, {"member": "Zn₀.₆₇Mg₀.₃₃O", "note": "Its cell has 82 Å², with an electrode strained by up to 6%. The film is reconstructed at the face that the polarisation points towards, which can move a barrier by several tenths of an eV. It has doubts on carriers that may spill into the film in r²SCAN+rVV10. ", "r²SCAN+rVV10": -0.031}]}, {"quantity": "the field along the polarisation, in MV/cm", "methods_and_checks": ["Each is a shorted, periodic stack at 0 K, relaxed in r²SCAN+rVV10 in VASP from one domain, with interfaces that the learned potential PET-MAD proposed. The other methods are single points on that structure. The electrodes are strained onto the film, by amounts and in cells that can differ between members. An alloy is one ordered arrangement. A stack with an electrode of pure Fe, Co or Ni has collinear spin, and any other has no spin, even if it's magnetic. A barrier is the distance from the Fermi level to the film's band edge, extrapolated to its outermost cations along the straight line of the electrostatic potential at its middle's atoms, whose slope is the field. In a polar (001) fluorite that line is fitted with a tail from each face, which falls to 31% a plane, so its field is the one that the middle would have without the faces' distortions. A cubic electrode on a perovskite starts from one registry in both polarities, and otherwise each polarity has its own lowest interfaces. A change in their bonding can outweigh the imperfect screening, and reverse the sign. The barriers' changes on switching also miss our mark. Eight are a mean of 0.7 eV (130%) from measured ones, which is worse than guessing no change. SrRuO₃'s screening length on BaTiO₃ is 2.1 and 3.4 times two measured ones. An electrode twice as thick moved two stacks' changes by 0.05 eV (14 and 10%). Faces of nearly the same energy can have very different barriers, and the search can miss a lower one. Between HfO₂, Hf₀.₅Zr₀.₅O₂ and ZrO₂ on one electrode, beyond the usual shift between those films, 30% of the barriers differed by over 0.25 eV (14% of their mean), and the worst by 2.5 eV, which can reverse the change on switching. So such a difference may come from the face that was found, and not from the film or electrode."], "members": [{"member": "Al₀.₆₇Sc₀.₃₃N", "note": "Its cell has 83 Å², with an electrode strained by up to 5%. It has doubts on a band edge that may pin a lower method.", "r²SCAN+rVV10": 6.41, "PBEsol": 5.74, "LDA": 5.64, "RPBE": 5.87, "TASK": 7.27}, {"member": "Ga₀.₆₇Sc₀.₃₃N", "note": "Its cell has 85 Å², with an electrode strained by up to 4%. It has doubts on spin.", "r²SCAN+rVV10": 6.93, "PBEsol": 6.17, "LDA": 6.18, "RPBE": 6.26}, {"member": "Zn₀.₆₇Mg₀.₃₃O", "note": "Its cell has 82 Å², with an electrode strained by up to 6%. The film is reconstructed at the face that the polarisation points towards, which can move a barrier by several tenths of an eV. It has doubts on carriers that may spill into the film in r²SCAN+rVV10. ", "r²SCAN+rVV10": 3.31, "PBEsol": 2.86, "LDA": 2.87, "RPBE": 2.88}], "agreement": {"margin": 0.3, "all methods": {"on_each_member's_sign": {"agree": 3, "disagree": 0}, "on_each_pair's_order": {"agree": 3, "disagree": 0}}, "PBEsol against r²SCAN+rVV10": {"on_each_member's_sign": {"agree": 3, "disagree": 0}, "on_each_pair's_order": {"agree": 3, "disagree": 0}, "mean_difference": -0.627, "mean_absolute_difference_as_percent_of_the_mean_size": 11.3, "mean_absolute_difference_in_changes_between_members_as_percent_of_their_mean_size": 8.6}, "LDA against r²SCAN+rVV10": {"on_each_member's_sign": {"agree": 3, "disagree": 0}, "on_each_pair's_order": {"agree": 3, "disagree": 0}, "mean_difference": -0.653, "mean_absolute_difference_as_percent_of_the_mean_size": 11.8, "mean_absolute_difference_in_changes_between_members_as_percent_of_their_mean_size": 9.1}, "RPBE against r²SCAN+rVV10": {"on_each_member's_sign": {"agree": 3, "disagree": 0}, "on_each_pair's_order": {"agree": 3, "disagree": 0}, "mean_difference": -0.547, "mean_absolute_difference_as_percent_of_the_mean_size": 9.8, "mean_absolute_difference_in_changes_between_members_as_percent_of_their_mean_size": 6.6}}}]}